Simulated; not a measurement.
{"formula": "Ca2PaPuO8", "space_group": "Cmmm", "property": "electric field gradients and quadrupole couplings", "method": {"name": "r²SCAN", "program": "dft", "known_error": "In our tests on 74 crystals, none a known magnet or with a U, 83 quadrupole couplings lay typically 10% from the measured ones, but small ones can be far off, and in four salts with nearly degenerate d orbitals Fe's Mössbauer splittings were mostly 1.6 to 3 times too large."}, "notes": ["The gradients are for atoms at rest. Vzz is the tensor's principal value of largest size. A coupling is the size of eQVzz/h, for the isotope's tabulated quadrupole moment Q (Stone, IAEA, INDC(NDS)-0833, 2021). A site's number counts its element's sites in the structure's order.", "Spin–orbit coupling is left out, which can move the gradients at and beside Pa and Pu. In our tests it moved some heavy elements' by next to nothing, and Bi's in Bi₂Se₃ by over half.", "The gradients are those of the magnetic state, whose order, uneven filling of the orbitals or slight distortion can give a site a gradient or an asymmetry that the structure's symmetry forbids. Where it makes a site's atoms differ, the largest is given. An NQR line leaves out the hyperfine field of that order, which would split it.", "The remaining notes are on the crystal's structure and ground state.", "Few compounds of Pa have been made, so a missing competing phase is likelier than usual.", "A partly filled 5f shell has several states in r²SCAN, and a calculation can end in one that is up to 0.1 eV per atom above the lowest, with another gap and another ranking of the magnetic orders.", "r²SCAN puts the filled 5f levels of plutonium too high and the empty ones too low, so the real gap may be much wider than r²SCAN's, as it was by 1.5 to 2 eV in our tests of three dioxides.", "With spin–orbit coupling a gap in r²SCAN is usually too narrow, so it needn't be nearer the real one than the gap without.", "r²SCAN can choose the wrong magnetic order, or give one to a crystal that really has none."], "caution": "Some of these results are doubtful; see the notes after them.", "values": {"sites": {"Ca": {"Vzz_1e21_V_per_m2": 0.85, "asymmetry": 0.83, "isotope": "43Ca", "quadrupole_coupling_size_MHz": 0.838, "highest_NQR_line_MHz": 0.166}, "Pa": {"Vzz_1e21_V_per_m2": null}, "Pu": {"Vzz_1e21_V_per_m2": null}, "O1": {"Vzz_1e21_V_per_m2": 1.17, "asymmetry": 0.3, "Vzz_axis": "along b", "isotope": "17O", "quadrupole_coupling_size_MHz": 0.725, "highest_NQR_line_MHz": 0.214}, "O2": {"Vzz_1e21_V_per_m2": 5.65, "asymmetry": 0.3, "Vzz_axis": "along a (towards a neighbouring Pu)", "isotope": "17O", "quadrupole_coupling_size_MHz": 3.5, "highest_NQR_line_MHz": 1.03}, "O3": {"Vzz_1e21_V_per_m2": 4.33, "asymmetry": 0.86, "Vzz_axis": "towards a neighbouring Pu", "isotope": "17O", "quadrupole_coupling_size_MHz": 2.68, "highest_NQR_line_MHz": 0.725}}}, "structure": {"cell": {"a": 6.939, "b": 7.251, "c": 7.083}, "sites": [["Ca", "4k", 0, 0, 0.2498], ["Pa", "2b", 0.5, 0, 0], ["Pu", "2c", 0.5, 0, 0.5], ["O", "4g", 0.2113, 0, 0], ["O", "4h", 0.2279, 0, 0.5], ["O", "8n", 0, 0.3225, 0.2713]], "relaxed_in": "r²SCAN", "starting_structure": "a calculated one from the Alexandria database"}, "ground_state": {"method": "r²SCAN", "program": "dft", "energy_above_hull_meV_per_atom": 68, "magnetic_order": "ferromagnetic", "kind_of_order_is_decided_in_this_method": false}, "notes_on_the_results": {"notes": ["In 10²¹ V/m², Vzz comes out as +76.0 (asymmetry 0.13) at Pa and −93.2 (asymmetry 0.21) at Pu. That isn't given as a value, since the f shell may be partly filled, and this calculation can't be relied on for which of its orbitals are filled.", "By Löwdin's projections, O1's p orbital along the axis of Vzz holds 1.61 electrons, and the two across it 1.60 each on average; O2's p orbital along the axis of Vzz holds 1.45 electrons, and the two across it 1.60 each on average; O3's p orbital along the axis of Vzz holds 1.50 electrons, and the two across it 1.62 each on average. These counts move charge from anions to cations, so they compare only between sites with like neighbours, and to about 0.03 electron. In our tests an imbalance of under 0.2 electron followed the gradient poorly.", "Where the asymmetry is near 1, Vzz's sign and axis say little.", "The remaining notes are on the crystal's structure and ground state.", "The ground state's moments on plutonium are the spins alone, without the orbital moments that spin–orbit coupling brings. The real moments on plutonium, and their order, may be quite different, or they may vanish.", "The magnetic order is undecided, since the lowest states are too close to rank with confidence."]}, "run_times": {"this_property": ["r²SCAN single point with electric field gradients (12 atoms, 256 k-points, spin-polarised): 40 s on 16 vCPUs (Intel Xeon).", "r²SCAN single point (12 atoms, 256 k-points, spin-polarised): 32 s on 16 vCPUs (Intel Xeon).", "Together these used 19 vCPU-minutes."]}}